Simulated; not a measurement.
{"formula": "RuAs2", "space_group": "Pnnm", "property": "the band gap in LAK, TASK, mTASK or HLE17, semilocal stand-ins for a hybrid", "method": {"name": "a meta-GGA made for gaps, starting from the crystal as relaxed in r²SCAN", "program": "VASP 6.6.1", "settings": {"functional": "TASK"}, "run_in": "TASK", "in_general": "Each meta-GGA is self-consistent on the ground state's structure and magnetic order, without spin–orbit coupling. In our tests against measured gaps, mean errors for s–p semiconductors and wide-gap insulators were: TASK +0.1 and −0.5 eV, mTASK +0.4 and +0.5, LAK −0.2 and −2.4, HLE17 −0.3 and −1.7, and r²SCAN −0.6 and −2.5. All were low for oxides with empty d shells, and TASK averaged −0.7 in oxides and fluorides. VASP gives the levels, and our own scripts find the band edges. Any check in GPAW calls Libxc through a wrapper of our own for LAK and HLE17, and makes some of its PAW files afresh."}, "structure": {"cell": {"a": 5.435, "b": 6.202, "c": 3.001}, "sites": [["Ru", "2a", 0, 0, 0], ["As", "4g", 0.1708, 0.3668, 0]], "relaxed_in": "r²SCAN", "starting_structure": "a measured one from the Crystallography Open Database"}, "values": {"band_gap_in_TASK_in_eV": 0.64, "excess_of_the_least_direct_gap_over_the_band_gap_in_TASK_in_eV": 0.39}, "notes_on_the_results": {"notes": ["Band gap in TASK, by VASP, on the structure that r²SCAN gave: 0.64 eV, indirect, from a point near k = (0.5, 0.5, 0.16) to a point near k = (0, 0, 0.25). The least direct gap is 1.02 eV, at a point near k = (0, 0.24, 0.25). Here k is in the reciprocal axes of the conventional cell.", "Band gap in r²SCAN itself, by our DFT code in the ground state: 0.57 eV, indirect, from a point near k = (0.5, 0.5, 0.16) to a point near k = (0, 0, 0.25)."]}, "run_times": {"this_calculation": ["VASP, TASK ground state and band-edge search (6 atoms, 168 k-points): 2.3 min on 16 vCPUs (AMD EPYC)."]}}